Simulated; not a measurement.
{"formula": "Ba3Pd2Zn9", "space_group": "Immm", "property": "relaxed structure and formation energy", "method": {"name": "r²SCAN", "program": "dft", "known_error": "On alloys and other crystals with few anions or none in our tests, it missed measured formation enthalpies by 0.05 eV per atom and volumes by 1.5% on average. Its competing phases and elements may have used any of our builds. Put on one zero, their energies agreed within 0.13 meV per atom in nine of ten, but about one magnetic run in fifty ended in another state."}, "notes": ["DFT took every step of the relaxation. No distortion of lower symmetry was looked for, except any that an order of spins or orbitals brings, so the crystal may be unstable against one.", "The hull is built from a list of measured and predicted phases of these elements, in the same method. Most of those were relaxed by a learned potential and then loosely by DFT, which in a few left the potential's cell as it was.", "In our tests the cohesive energies of 22 transition metals missed by 0.4 eV per atom on average, and a compound carries its elements' errors in proportion.", "The states at the Fermi level are averaged over about 0.1 eV.", "A label such as Ba1 counts that element's sites, in the structure's order.", "The formation energy is relative to bcc Ba, fcc Pd (ferromagnetic in r²SCAN, unlike the real metal; the moments lower that metal by about 10 meV per Pd atom) and hcp Zn.", "Our list of phases has no other structure of this formula, so none was compared."], "structure": {"cell": {"a": 4.405, "b": 9.837, "c": 14.469}, "sites": [["Ba", "2a", 0, 0, 0], ["Ba", "4i", 0, 0, 0.2841], ["Pd", "4h", 0, 0.1662, 0.5], ["Zn", "2d", 0.5, 0, 0.5], ["Zn", "8l", 0, 0.2931, 0.1025], ["Zn", "8l", 0, 0.3343, 0.361]], "relaxed_in": "r²SCAN", "before_relaxation": {"source": "a calculated one from the Alexandria database", "space_group": "Immm", "cell": {"a": 4.387, "b": 9.847, "c": 14.868}, "sites": [["Ba", "2a", 0, 0, 0], ["Ba", "4i", 0, 0, 0.2897], ["Pd", "4h", 0, 0.1791, 0.5], ["Zn", "2d", 0.5, 0, 0.5], ["Zn", "8l", 0, 0.2914, 0.1059], ["Zn", "8l", 0, 0.3438, 0.3553]]}}, "values": {"formation_energy_eV_per_atom": -0.295, "energy_above_hull_meV_per_atom": 85, "cohesive_energy_eV_per_atom": 2.26, "band_gap_eV": 0.0, "states_at_fermi_level_per_eV_per_atom": 0.41, "unenhanced_sommerfeld_coefficient_mJ_per_K2_per_mol_of_atoms": 0.97, "density_g_per_cm3": 6.43, "volume_Å3_per_atom": 22.39, "magnetic_order": "none", "dimensions_of_bonding": 3, "is_polar": false, "nearest_neighbours_Å": {"Zn–Zn": 2.52, "Pd–Zn": 2.6, "Ba–Zn": 3.24}, "neighbours": {"Ba1": "12 Zn (4 at 3.24 and 8 at 3.40 Å), 4 Pd at 3.95 Å and 2 Ba at 4.11 Å", "Ba2": "14 Zn at 3.42 to 3.90 Å, 2 Pd at 3.53 Å and 1 Ba at 4.11 Å", "Pd": "8 Zn (2 at 2.60, 4 at 2.69 and 2 at 2.74 Å), 1 Pd at 3.27 Å and 2 Ba at 3.53 Å", "Zn1": "4 Zn at 2.52 Å and 4 Pd at 2.74 Å", "Zn2": "4 Zn (1 at 2.52, 2 at 2.59 and 1 at 2.97 Å), 2 Pd at 2.69 Å and 3 Ba (1 at 3.24 and 2 at 3.42 Å)", "Zn3": "3 Zn (2 at 2.59 and 1 at 3.26 Å), 1 Pd at 2.60 Å and 5 Ba (2 at 3.40, 2 at 3.45 and 1 at 3.47 Å)"}, "lowest_mixture_of_other_formulas": [{"formula": "BaPdZn2", "space_group": "Cmcm", "share_of_atoms": 0.571, "formation_energy_eV_per_atom": -0.471, "structure_is_from": "OQMD"}, {"formula": "BaZn5", "space_group": "Cmcm", "share_of_atoms": 0.429, "formation_energy_eV_per_atom": -0.26, "structure_is_from": "the Materials Project"}], "energy_above_that_mixture_meV_per_atom": 85}, "notes_on_the_results": {"notes": ["No lower state came from starting with parallel spins."]}, "run_times": {"relaxation_and_ground_state": ["The learned potential PET-MAD, first guess at the structure, which DFT may not use (14 atoms): 18 s on 4 vCPUs (AMD EPYC).", "r²SCAN single point, 4 runs (14 atoms): from 14 s (135 k-points, light settings) to 42 s (40 k-points, spin-polarised) on 4 vCPUs, summing to 1.9 min.", "r²SCAN single point, 6 runs (14 atoms): from 6 s (135 k-points, spin-polarised, light settings) to 11 s (288 k-points) on 16 vCPUs (AMD EPYC), summing to 55 s.", "r²SCAN relaxation, 5 runs (14 atoms): from 11 s (48 k-points, 7 steps) to 23 s (288 k-points, 7 steps) on 16 vCPUs (AMD EPYC), summing to 90 s.", "r²SCAN single point with band energies (14 atoms, 135 k-points, bands at 148 k-points): 33 s on 16 vCPUs (Intel Xeon).", "Together these used 56 vCPU-minutes."]}}